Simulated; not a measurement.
{"formula": "NbNiGa", "space_group": "F-43m", "property": "orbital make-up of the electronic states", "method": {"name": "r²SCAN, with Löwdin's projections of the states", "program": "our DFT code", "known_error": "In our tests on 61 crystals, our DFT code and VASP agreed within 0.05 eV on a centre and 1 point on a share nine times in ten, but another choice of orbitals often changes a share by 10 to 60% of itself, and typically moves a centre by 0.1 eV, or by 0.3 for an early metal's d and 0.7 for a metal's p."}, "notes": ["Our DFT code projects the states on free atoms' orbitals, made orthogonal by Löwdin's method, and our own script averages over energy, so counts and shares are approximate.", "A shell's centre is the mean energy of the middle 80% of its filled states, over all its element's atoms, and its marks are the means around their 10% and 90% points. Its count includes its share of the bonds, so a formally empty shell has one too.", "Energies are from the valence-band top, and states are counted down to −12 eV, or −17 for Nb 4d, Ga 4s and Ga 4p. A shell may have gaps between its marks, so its centre is a mean and needn't be a level. Weight in a distant band can pull a mark far out, and the centre too.", "The shares of the highest filled and the lowest empty state are means over any states that are degenerate with them. Those within 0.3 eV can differ, since a flatter band nearby can outweigh that state.", "The rest of the states lies in shells that aren't named, such as most elements' outer s, or in no orbital, as between the atoms. Most metals' empty p shells aren't projected on, so their neighbours' counts and shares take in part of that weight.", "The remaining notes are on the crystal's structure and ground state.", "In an intermetallic compound, boride, carbide or silicide of a transition metal, the gap in r²SCAN can be too wide as well as too narrow."], "structure": {"cell": {"a": 5.71}, "sites": [["Nb", "4a", 0, 0, 0], ["Ni", "4c", 0.25, 0.25, 0.25], ["Ga", "4b", 0.5, 0.5, 0.5]], "relaxed_in": "r²SCAN", "starting_structure": "a calculated one from the Alexandria database"}, "values": {"filled_shells": {"Nb 4d": {"electrons_per_atom": 4.2, "centre_eV": -2.36, "lower_mark_eV": -5.3, "upper_mark_eV": -0.8}, "Ni 3d": {"electrons_per_atom": 8.7, "centre_eV": -2.76, "lower_mark_eV": -3.8, "upper_mark_eV": -1.7}, "Ga 4s": {"electrons_per_atom": 1.1, "centre_eV": -6.92, "lower_mark_eV": -8.3, "upper_mark_eV": -3.1}, "Ga 4p": {"electrons_per_atom": 2.5, "centre_eV": -2.58, "lower_mark_eV": -5.0, "upper_mark_eV": -0.7}}, "shares_within_0.3_eV_of_the_valence_band_top_percent": {"Ga 4p": 68, "Nb 4d": 18, "Ni 3d": 9, "the rest": 5}, "shares_within_0.3_eV_of_the_conduction_band_bottom_percent": {"Nb 4d": 43, "Ni 3d": 35, "Ga 4p": 20, "the rest": 2}, "shares_of_the_highest_filled_state_percent": {"Ga 4p": 82, "Nb 4d": 12, "the rest": 6}, "shares_of_the_lowest_empty_state_percent": {"Ni 3d": 42, "Nb 4d": 38, "Ga 4p": 19, "the rest": 1}}, "ground_state": {"method": "r²SCAN", "program": "our DFT code", "energy_above_hull_meV_per_atom": 0, "magnetic_order": "none"}, "run_times": {"this_property": ["Our DFT code, r²SCAN single point with density of states (3 atoms, 9×9×9 k-mesh, 17×17×17 k-mesh for the density of states): 12 s on 4 vCPUs (AMD EPYC)."]}}